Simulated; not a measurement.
{"film": "Al3Ti", "face": "Al₃Ti(110)", "precursor": "Ti(CH3CH(CH3)O)4", "co_reactants": ["Al(N(CH3)2)3", "H2"], "about": "A calculated cycle of thermal atomic layer deposition (ALD), in growth on one face of the film itself, so it says nothing of nucleation on another material. Its values are calculated, and use a measurement only where they say so. The precursor and the process may never have been tried, and volatility wasn't calculated. * marks an adsorbed species, (g) a gas and (s) a solid. Formulas show which atoms are joined, and no multiple bonds.", "caveat": "In rev-vdW-DF2's tests of this slab with Cl, CO and an adatom, a finer k-mesh than the energies' moved an energy of adsorption by up to 0.03 eV (1.9%), a wider cell (where the site was the same) by 0.007 eV (0.5%), and more held layers by 0.07 eV (4.5%), where the percentages are of those energies' mean size.", "series": ["Thermal ALD on Al₃Ti(110) with Al(N(CH3)2)3 and then H2, in which the metal's precursor changes", "Thermal ALD on Al₃Ti(110) from Ti(CH3CH(CH3)O)4, in which the co-reactant changes", "Thermal ALD from Ti(CH3CH(CH3)O)4 and Al(N(CH3)2)3 and then H2, in which the film or its face changes"], "conditions": "Ti(CH3CH(CH3)O)4 at 10 Pa for 2 s, then Al(N(CH3)2)3 at 100 Pa for 10 s, then H2 at 100 Pa for 10 s, each followed by 5 s in vacuum. Single Al(N(CH3)2)3 units are in equilibrium with larger molecules, which are taken to land as such units with no barrier.", "method": {"slab": "The slab was cut from the crystal at rev-vdW-DF2's lattice (a = 3.833, c = 8.610 Å), and is 8.1 Å thick, with its lowest 57% of atoms held and Al outermost. In rev-vdW-DF2 it had the lowest surface energy of 23 endings of 9 low-index faces that aren't polar, each in its smallest cell, at chemical potentials midway between those of the film's equilibria with its two neighbouring solids.", "dft": "Plane-wave PAW DFT in our DFT code. Each adsorbed fragment and each step was calculated alone on a slab about 11 to 14 Å wide. Learned potentials proposed poses and paths, and rev-vdW-DF2 gave the structures and the adsorbates' harmonic vibrations. r²SCAN+rVV10, optB88-vdW and RPBE are single points on those. optB88-vdW is close kin to rev-vdW-DF2, so their agreement shows little. RPBE has no dispersion, and can leave a molecule unbound on those structures, which acts as a false barrier to its landing, so its kinetics means little for bulky precursors.", "network": "The steps were listed by rule: the loss of each ligand, the scissions of small fragments, chosen transfers of H and of ligands, and the ways to volatile products. A step outside that list may be faster. A metal complex or silane that any of our cycles doses is taken only in the pose in which it lands, even where a step makes it on the face. Some have a form that is lower by 0.2 to about 2 eV, so such a step can be far too slow. A larger ligand breaks down only by the one or two routes that a rough search with the learned potential PET-MAD found easiest, and takes H in one order. That choice matters: for one Ru precursor, adding other cycles' carbon fragments cut the growth 7 to 600 times, and the precursor's own deposition thousands of times. The co-reactant by itself runs on all this cycle's steps, which depend on the precursor's ligands, so its own deposit, and whether growth counts as self-limited, can differ greatly between cycles on one face.", "rates": "Harmonic transition-state theory, on the adsorbates' own modes less a saddle's lowest, with those under 50 cm⁻¹ raised to that, and ideal gases with their full entropy. There's no tunnelling, and equivalent paths count once. Diffusion and a molecule's landing in its adsorbed state are assumed to have no barrier. An atom joins or leaves a solid, with no barrier, as a bare adatom. On a flat face a lone one usually lies well above the solid, so the last ligand may leave more easily at a real step or island. A metal atom can also do so with one of the face's O, as at a kink, and in a further run with one halogen. Either can give etching, which may or may not be real. Where DFT's layers of a compound film's own elements, or of Al or Zn, gather into islands, atoms also pass straight between those and the solids, which can speed etching as well as growth, though a step's values are a lone adatom's. Other atoms first have to leave theirs.", "simulation": "Our own mean-field rate equations, with 15 sites a nm² and nothing fitted to measurements, ran from the clean face for up to 100 cycles. Residues can go on building up for thousands, so even a growth that isn't marked as still changing may later fall, or stop. By-products never return, one with a metal, Si or B but no C or H leaves no faster than its vapour pressure in that functional allows (where it isn't also a reactant, and the calculated solids and 100 Pa of O2 can make it up; RPBE's is often many powers of ten above the others', and can give false etching), and the face keeps its structure. In a cycle, residues stay on top and block the face, and a solid that their chemical potentials favour is only noted. The precursor was also run by itself, on the steps that all its cycles on this face share, and once more with its metal's carbides, nitrides, oxides and phosphides free to grow and one atomic layer of the film within reach. Any carbon of its own can also become graphite, with no barrier, in a third such run, and in no other. In those three its own O, and its N except on a nitride, are crowded as its other fragments are. No other solid has a surface of its own, so the model can miss the growth of an oxide that ends a real window. The cycles ended sooner only where they repeated exactly, or were very slow to integrate. Any others are marked as still changing if their deposit varied by over 5% plus 0.005 atoms a nm² in the last 30, unless they swing. A swing's mean can depend on the time steps. The metal and each calculated compound of the film's two elements can grow, with no barrier to nucleation or to mixing, though a bare metal atom reaches a compound only through its pure solid, and one atomic layer of the earlier film can react in each cycle, or in the whole of a reactant's run by itself. Many windows rest on that depth. Bare foreign adatoms that are under 1e-20 a site name no solid, unless the face also holds islands of them, or bare carbon chains.", "crowding": "A fragment's binding weakens as in DFT's layers of it, or of one with the same two or more atoms other than H, and steeply beyond the densest, which a small cell can make too sharp for a large ligand. Any other, and NH3, is raised by the layer's spreading pressure times its van der Waals footprint, and if it's volatile by at most its binding. Any attraction in DFT's layers is left out, unless single atoms gather into islands. A gas with a calculated vapour pressure counts as volatile above 1e-4 Pa, a sharp switch that can itself start or stop the growth. Only this cycle's own layers lend their curves, so another cycle on this face may crowd the same fragment differently. A molecule that may lie on top of the layer takes almost no room, so one that evaporates slowly can pile up past a layer. A metal complex's saddle is raised as its reactants are, and any other by the mean of its two sides. There are no hydrogen bonds between unlike species, so NH3 and H2O are hindered too much. In 5678 of our rev-vdW-DF2 calculations of a fragment or a saddle in a layer of another, made after this rule was chosen, the mean rise was 0.52 eV, and 0.80 eV by this rule, whose mean error was 0.50 eV (77% of the rises' mean size). 40% of those layers were of O, CO, Cl or F, and 75% on pure metals. A full layer can jam, since a step's products need their whole size in it, which can give a false lack of growth. Growth can be very sensitive to those sizes: making one residue 7% smaller cut one cycle's a hundredfold, and giving fragments that differ only in H their own sizes, in place of one, moved some onsets by over 200 K, in several functionals alike. The model also assumes that H crowds only H, that bare metal atoms crowd only each other, that a co-reactant's own O, N, halogen, Si, B, Al or Zn species crowd only each other (but for O beside a halide or oxide precursor), and that all the rest crowd each other. In DFT's layers those groups do crowd each other. The assumption stands in for a real layer's defects and for reactions on top of it, so the groups' amounts can add up to more than a real face holds. One further run has a single group. Where a layer was calculated in two cells, and its lone fragment binds more strongly in the wider one than in the narrower, that gain is left out, as is any smaller repulsion."}, "checks_against_measurements": ["This model missed our pass mark against published processes (70% of each outcome right, and temperatures within 50 K, better than guessing their median and 75% in order). So did an earlier version, whose cases guided its changes. It ran at its own doses, on flat faces, and is fitted to no case, but wasn't built blind to any. Growth counted, self-limited or not, at any temperature that the paper tried, unless one foreign solid stayed favoured. The figures are rev-vdW-DF2's. Its new cases are too few for a pass. Of 6 processes that grew the metal, it grew it in 3, but all of those are just old cases with one more dose. In 6 that grew an oxide or a nitride, it grew no metal, but nothing else either. For 7 precursors, its temperatures of decomposition were a mean 219 K from the published ones (42% of the absolute temperature; +162 K with its sign), or 120 K (23%; +40 K) if their carbon can become graphite, against 85 K for guessing their median. Many of the published ones are only upper bounds, and one is disputed. On the old cases, which are no test of the changes, it grew the metal in 19 of the 24 that did (RPBE in 4, and rev-vdW-DF2 in 2 if every adsorbate crowds every other), and wrongly in 3 of the 11 that didn't. It was off by 78 K (16%; +58 K) in 18 lowest reported temperatures of growth, against 47 K for guessing, and by 267 K (50%; +255 K) in 8 of decomposition, or 126 K (24%; +37 K) with graphite, against 86 K. Temperatures outside 50 to 650 °C count as those ends, and without graphite 9 of the 15 precursors didn't decompose below 650 °C. Most of the processes that grew the metal burn the ligands of Ru, Rh or Ir, and none confirms the model's growth from a chloride, or of a silicide or an aluminide.", "Against the tabulated enthalpies of 26 whole reactions of 12 precursors (halides, carbonyls and RuO₄), for each molecule of precursor, the mean absolute error was 1.57 eV (47% of the mean size) in rev-vdW-DF2, 1.59 (47%) in r²SCAN+rVV10, 1.94 (57%) in optB88-vdW and 1.76 (52%) in RPBE. Every one was too far uphill in every method, so the methods' spread doesn't show this error. VASP repeated three of them in all but RPBE, and was a further 0.05 to 0.36 eV uphill (2% to 13% of the error). In rev-vdW-DF2, 93 differences between them of over 0.3 eV (5.1 on average) were 15% off, and 95% had the right sign. So rev-vdW-DF2 missed our pass mark (0.5 eV and 15%). For 3 that burn two precursors' ligands, the mean absolute error was 5.53 eV (8.9% of the mean size) in rev-vdW-DF2, 4.46 (7.1%) in r²SCAN+rVV10, 5.67 (9.1%) in optB88-vdW and 4.88 (7.8%) in RPBE. So rev-vdW-DF2 missed our pass mark (the same).", "Against 15 barriers of small molecules on Ru, Rh, Ir and NiAl, derived from measurements (three are those of functionals that match molecular beams, one of them RPBE), the mean absolute error was 0.41 eV (46% of the mean size) in rev-vdW-DF2, 0.50 (55%) in r²SCAN+rVV10, 0.35 (39%) in optB88-vdW and 0.16 (18%) in RPBE. On average rev-vdW-DF2 put the 7 from the gas 0.56 eV (77%) too low, the 5 splittings on the surface 0.29 eV (31%) too low and the 3 recombinations 0.28 eV (22%) too high. In rev-vdW-DF2, 29 differences between them of over 0.2 eV (0.87 on average) were 58% off, and 86% had the right sign. So rev-vdW-DF2 missed our pass mark (0.2 eV and 25%, with differences under 50% off and 85% right in sign). RPBE met it. Trends between faces are barely tested. No measured case had a halogen, a precursor or a large ligand, or was on Mo or a silicide.", "Against 9 binding energies of H, O and small molecules on Ru, Rh and Ir, derived from measurements, the mean absolute error was 0.33 eV (29% of the mean size) in rev-vdW-DF2, 0.49 (43%) in r²SCAN+rVV10, 0.33 (29%) in optB88-vdW and 0.29 (25%) in RPBE. In rev-vdW-DF2, all of them were too strong. RPBE's error is mostly that of NH₃ and two alkanes, which it binds too weakly or not at all. In rev-vdW-DF2, 7 differences between them of over 0.2 eV (0.61 on average) were 25% off, and 100% had the right sign. So rev-vdW-DF2 missed our pass mark (0.2 eV and 25%, with differences under 50% off and 85% right in sign). Trends between faces are barely tested. No measured case had a halogen, a precursor or a large ligand, or was on Mo or a compound."], "this_network": {"fragments": 89, "steps": {"with a saddle": 141, "with an estimated top": 1, "dropped, since a fragment of theirs falls apart by itself": 1}, "layers": 20}, "how_steps_are_given": "Each functional's list is the reaction energy and the barrier (electronic, in eV), and log10 of the rate constant per second at 200, 300 and 400 °C. All are for the bare face, and count from reactants that lie apart, so crowding changes them. A rate is the constant times each reactant's coverage, and a landing's is for one site at its dose's pressure. The bonds and the prefactor are rev-vdW-DF2's, and the prefactor goes with the electronic barrier at 300 °C. The lists of fastest steps rank only scissions, chosen transfers and desorption, and not additions or most other reverse steps, which may be faster.", "cycle": {"simulation": "rev-vdW-DF2's at 400 °C", "outcome": "no growth of Al3Ti, with solid AlN favoured", "route": "A closed route for one unit of film, which doesn't run at any useful rate. It's pieced together from the commonest steps in any of that simulation's cycles, with a preference for taking up a co-reactant and for ordinary by-products. On balance this route takes up no H2.", "net": {"reaction": "Ti(CH3CH(CH3)O)4(g) + 3/2 [Al(N(CH3)2)3]2(g) → Al3Ti(s) + 4 CH3C(CH3)O(g) + 9 CH3NCH2(g) + 13/2 H2(g)", "electronic energy, and free energy at 200, 300 and 400 °C with each gas at 1 bar, in eV": {"rev-vdW-DF2": [21.5, 6.42, 3.78, 1.13], "r²SCAN+rVV10": [23.5, 8.42, 5.78, 3.13], "optB88-vdW": [22.43, 7.35, 4.71, 2.06], "RPBE": [16.17, 1.09, -1.55, -4.2]}, "agreement": "The functionals disagree on the sign at 300 °C, where they differ by up to 7.33 eV, or 185% of its mean size.", "by_other_methods": {"about": "Enthalpy at 298 K, partly from measurement. The gases and the solid's free atoms are in each method, in Gaussians, with rev-vdW-DF2's vibrations. The atoms condense by their elements' measured enthalpies of sublimation (CRC Handbook, 2000), and a compound forms from its elements in rev-vdW-DF2. It has no spin–orbit coupling, whose lowering of a heavy atom would put deposition further downhill. No rate or simulation uses it. Against the tabulated enthalpies of 12 reductions of gaseous halides and oxides by H₂, the mean absolute error was 0.46 eV (20% of the mean size) in ωB97M-V, 0.55 (23%) in ωB97M(2) and 0.35 (15%) in CCSD(T). So ωB97M-V missed our pass mark (0.5 eV and 15%). On the 26 reactions by which the slabs' methods were checked, the mean absolute error was 0.72 eV (21% of the mean size) in ωB97M-V, 0.85 (25%) in ωB97M(2) and 0.32 (9.4%) in CCSD(T). On the 3 that burn ligands, the mean absolute error was 1.68 eV (2.7% of the mean size) in ωB97M-V, 1.68 (2.7%) in ωB97M(2) and 0.32 (2.1%) in CCSD(T) (on the 1 that gave a value). No scored case had Rh or Ir.", "enthalpy_at_25_°C_eV": {"ωB97M-V": 20.38, "ωB97M(2)": 20.57}}}, "doses": [{"dose": "Ti(CH3CH(CH3)O)4", "sum": "Ti(CH3CH(CH3)O)4(g) + 3 Al* → Al3Ti(s) + 4 CH3C(CH3)O(g) + 2 H2(g)", "steps": [{"step": "Ti(CH3CH(CH3)O)4(g) → Ti(CH3CH(CH3)O)4*", "rev-vdW-DF2": [-3.21, 0.0, 3.7, 3.6, 3.6], "r²SCAN+rVV10": [-3.49, 0.0, 3.7, 3.6, 3.6], "optB88-vdW": [-3.47, 0.0, 3.7, 3.6, 3.6], "RPBE": [-0.32, 0.0, -4.0, -4.4, -4.6]}, {"step": "Ti(CH3CH(CH3)O)4* → Ti(CH3CH(CH3)O)3* + CH3CH(CH3)O*", "rev-vdW-DF2": [0.15, 0.76, 5.6, 7.0, 8.0], "r²SCAN+rVV10": [0.19, 0.86, 4.6, 6.2, 7.3], "optB88-vdW": [0.25, 0.78, 5.5, 6.9, 7.9], "RPBE": [-0.54, 0.6, 7.4, 8.5, 9.3], "bonds_at_the_saddle": "Ti–O 2.98 Å", "log10_prefactor": 13.8}, {"step": "Ti(CH3CH(CH3)O)3* → Ti(CH3CH(CH3)O)2* + CH3CH(CH3)O*", "rev-vdW-DF2": [0.5, 0.96, 2.1, 3.9, 5.1], "r²SCAN+rVV10": [0.41, 0.92, 2.5, 4.2, 5.4], "optB88-vdW": [0.51, 0.93, 2.5, 4.2, 5.4], "RPBE": [0.39, 1.03, 1.4, 3.2, 4.6], "bonds_at_the_saddle": "Ti–O 2.87 Å", "log10_prefactor": 12.3}, {"step": "Ti(CH3CH(CH3)O)2* → Ti(CH3CH(CH3)O)(CH3C(CH3)O)* + H*", "times": "4", "rev-vdW-DF2": [0.65, 0.89, 4.0, 5.4, 6.4], "r²SCAN+rVV10": [0.74, 1.04, 2.5, 4.2, 5.3], "optB88-vdW": [0.65, 0.94, 3.5, 5.0, 6.1], "RPBE": [0.9, 1.07, 2.1, 3.8, 5.1], "bonds_at_the_saddle": "C–H 1.59 Å", "log10_prefactor": 13.3}, {"step": "Ti(CH3CH(CH3)O)(CH3C(CH3)O)* → Ti(CH3CH(CH3)O)* + CH3C(CH3)O*", "times": "4", "rev-vdW-DF2": [1.06, 1.35, -1.7, 0.9, 2.6], "r²SCAN+rVV10": [1.04, 1.37, -1.8, 0.7, 2.5], "optB88-vdW": [1.07, 1.34, -1.5, 1.0, 2.7], "RPBE": [0.85, 1.27, -0.8, 1.6, 3.3], "bonds_at_the_saddle": "Ti–O 3.87 Å", "log10_prefactor": 12.7}, {"step": "Ti(CH3CH(CH3)O)* → Ti* + CH3CH(CH3)O*", "rev-vdW-DF2": [0.66, 0.97, 2.2, 4.0, 5.2], "r²SCAN+rVV10": [0.7, 1.07, 1.2, 3.1, 4.5], "optB88-vdW": [0.62, 0.93, 2.6, 4.3, 5.5], "RPBE": [0.97, 1.31, -1.4, 1.0, 2.7], "bonds_at_the_saddle": "Ti–O 2.79 Å", "log10_prefactor": 12.5}, {"step": "Ti(CH3CH(CH3)O)* + CH3CH(CH3)O* → Ti(CH3CH(CH3)O)2*", "times": "3", "rev-vdW-DF2": [-0.76, 0.37, 8.7, 9.3, 9.8], "r²SCAN+rVV10": [-0.72, 0.48, 7.5, 8.4, 9.0], "optB88-vdW": [-0.8, 0.34, 9.0, 9.6, 10.0], "RPBE": [-0.4, 0.62, 6.1, 7.2, 8.0], "bonds_at_the_saddle": "Ti–O 3.01 Å", "log10_prefactor": 12.6}, {"step": "CH3C(CH3)O* → CH3C(CH3)O(g)", "times": "4", "rev-vdW-DF2": [1.19, 1.19, 6.3, 8.4, 9.9], "r²SCAN+rVV10": [1.22, 1.22, 6.0, 8.2, 9.7], "optB88-vdW": [1.33, 1.33, 4.9, 7.3, 8.9], "RPBE": [0.09, 0.09, 13.0, 13.1, 13.1], "log10_prefactor": 18.9}, {"step": "2 H* → H2*", "times": "2", "note": "Its top is the highest of several saddles.", "rev-vdW-DF2": [0.25, 0.7, 6.2, 7.6, 8.6], "r²SCAN+rVV10": [0.32, 0.78, 5.4, 7.0, 8.1], "optB88-vdW": [0.21, 0.68, 6.4, 7.8, 8.8], "RPBE": [-0.02, 0.54, 7.9, 9.1, 9.9], "bonds_at_the_saddle": "H–H 0.78 Å", "log10_prefactor": 13.8}, {"step": "H2* → H2(g)", "times": "2", "rev-vdW-DF2": [0.05, 0.05, 11.3, 11.2, 11.1], "r²SCAN+rVV10": [0.05, 0.05, 11.3, 11.2, 11.2], "optB88-vdW": [0.06, 0.06, 11.1, 11.1, 11.0], "RPBE": [-0.01, 0.0, 11.9, 11.8, 11.6], "log10_prefactor": 11.7}, {"step": "Ti* → Ti(s)", "reaction_energy_eV": {"rev-vdW-DF2": -0.8, "r²SCAN+rVV10": -0.58, "optB88-vdW": -0.79, "RPBE": -0.67}}, {"step": "1/2 Ti(s) + Al* → 1/2 TiAl2(s)", "times": "2", "reaction_energy_eV": {"rev-vdW-DF2": -0.69, "r²SCAN+rVV10": -0.79, "optB88-vdW": -0.66, "RPBE": -0.66}}, {"step": "TiAl2(s) + Al* → Al3Ti(s)", "reaction_energy_eV": {"rev-vdW-DF2": -0.32, "r²SCAN+rVV10": -0.39, "optB88-vdW": -0.29, "RPBE": -0.32}}]}, {"dose": "Al(N(CH3)2)3", "sum": "3/2 [Al(N(CH3)2)3]2(g) → 3 Al(N(CH3)2)2* + 3 CH3NCH2(g) + 3/2 H2(g)", "steps": [{"step": "[Al(N(CH3)2)3]2(g) → 2 Al(N(CH3)2)3*", "times": "3/2", "rev-vdW-DF2": [-3.46, 0.0, 4.7, 4.6, 4.3], "r²SCAN+rVV10": [-3.59, 0.0, 4.7, 4.6, 4.5], "optB88-vdW": [-3.37, 0.0, 4.7, 4.6, 4.5], "RPBE": [-1.0, 0.0, -0.3, -1.9, -4.0]}, {"step": "Al(N(CH3)2)3* → Al(N(CH3)2)2* + N(CH3)2*", "times": "3", "rev-vdW-DF2": [-0.44, 0.67, 6.0, 7.2, 8.1], "r²SCAN+rVV10": [-0.44, 0.78, 4.8, 6.3, 7.3], "optB88-vdW": [-0.38, 0.69, 5.8, 7.1, 8.0], "RPBE": [-0.58, 0.65, 6.3, 7.4, 8.3], "bonds_at_the_saddle": "Al–N 3.37 Å", "log10_prefactor": 13.1}, {"step": "N(CH3)2* → CH3NCH2* + H*", "times": "3", "rev-vdW-DF2": [0.84, 1.24, 1.4, 3.4, 4.8], "r²SCAN+rVV10": [0.94, 1.33, 0.4, 2.6, 4.1], "optB88-vdW": [0.82, 1.31, 0.6, 2.8, 4.3], "RPBE": [1.16, 1.48, -1.1, 1.3, 3.1], "bonds_at_the_saddle": "C–H 1.60 Å", "log10_prefactor": 14.3}, {"step": "CH3NCH2* → CH3NCH2(g)", "times": "3", "rev-vdW-DF2": [1.36, 1.36, 4.2, 6.6, 8.2], "r²SCAN+rVV10": [1.42, 1.42, 3.6, 6.1, 7.8], "optB88-vdW": [1.43, 1.43, 3.5, 6.0, 7.8], "RPBE": [0.39, 0.39, 13.0, 13.1, 13.1], "log10_prefactor": 18.6}, {"step": "2 H* → H2*", "times": "3/2", "values": "as above"}, {"step": "H2* → H2(g)", "times": "3/2", "values": "as above"}]}, {"dose": "H2", "sum": "3 Al(N(CH3)2)2* → 3 Al* + 6 CH3NCH2(g) + 3 H2(g)", "steps": [{"step": "Al(N(CH3)2)2* → Al(N(CH3)2)* + N(CH3)2*", "times": "3", "rev-vdW-DF2": [0.6, 1.16, 1.7, 3.9, 5.4], "r²SCAN+rVV10": [0.65, 1.28, 0.4, 2.8, 4.4], "optB88-vdW": [0.63, 1.17, 1.7, 3.8, 5.3], "RPBE": [0.62, 1.12, 2.2, 4.2, 5.7], "bonds_at_the_saddle": "Al–N 3.14 Å", "log10_prefactor": 14.1}, {"step": "Al(N(CH3)2)* → Al* + N(CH3)2*", "times": "3", "rev-vdW-DF2": [-0.17, 0.66, 6.7, 7.9, 8.8], "r²SCAN+rVV10": [-0.17, 0.79, 5.4, 6.8, 7.8], "optB88-vdW": [-0.19, 0.63, 7.1, 8.2, 9.0], "RPBE": [-0.2, 0.54, 8.0, 9.0, 9.7], "bonds_at_the_saddle": "Al–N 3.10 Å", "log10_prefactor": 13.7}, {"step": "N(CH3)2* → CH3NCH2* + H*", "times": "6", "values": "as above"}, {"step": "CH3NCH2* → CH3NCH2(g)", "times": "6", "values": "as above"}, {"step": "2 H* → H2*", "times": "3", "values": "as above"}, {"step": "H2* → H2(g)", "times": "3", "values": "as above"}]}]}, "competing_reactions": {"fastest_steps_of_each_reactant_and_ligand": {"Ti(CH3CH(CH3)O)4*": [{"step": "Ti(CH3CH(CH3)O)4* → Ti(CH3CH(CH3)O)3* + CH3CH(CH3)O*", "values": "as above"}, {"step": "Ti(CH3CH(CH3)O)4* → Ti(CH3CH(CH3)O)3(CH3C(CH3)O)* + H*", "rev-vdW-DF2": [0.53, 1.69, -2.7, 0.1, 2.1], "r²SCAN+rVV10": [0.59, 1.77, -3.6, -0.6, 1.5], "optB88-vdW": [0.54, 1.74, -3.3, -0.3, 1.7], "RPBE": [0.74, 1.8, -3.9, -0.9, 1.3], "bonds_at_the_saddle": "C–H 1.71 Å", "log10_prefactor": 14.9}, {"step": "Ti(CH3CH(CH3)O)4* + H* → Ti(CH3CH(CH3)O)3* + CH3CH(CH3)OH*", "note": "Its top is the highest of several saddles.", "rev-vdW-DF2": [1.03, -6.3, -2.8, -0.2], "r²SCAN+rVV10": [1.07, 2.0, -7.1, -3.4, -0.8], "optB88-vdW": [1.18, 1.98, -6.9, -3.2, -0.6], "RPBE": [0.06, 1.64, -3.3, -0.3, 1.9], "bonds_at_the_saddle": "Ti–O 2.07 Å, O–H 1.29 Å", "log10_prefactor": 14.2}, {"step": "Ti(CH3CH(CH3)O)4* → Ti(CH3CH(CH3)O)4(g)", "rev-vdW-DF2": [3.21, 3.21, -10.1, -4.3, -0.2], "r²SCAN+rVV10": [3.49, 3.49, -13.0, -6.7, -2.3], "optB88-vdW": [3.47, 3.47, -12.9, -6.6, -2.2], "RPBE": [0.32, 0.32, 13.0, 13.1, 13.1], "log10_prefactor": 23.9}], "Al(N(CH3)2)3*": [{"step": "Al(N(CH3)2)3* → Al(N(CH3)2)2* + N(CH3)2*", "values": "as above"}, {"step": "Al(N(CH3)2)3* → Al(N(CH3)2)3(g)", "rev-vdW-DF2": [2.68, 2.68, -8.0, -3.2, 0.2], "r²SCAN+rVV10": [2.85, 2.85, -9.8, -4.7, -1.1], "optB88-vdW": [2.7, 2.7, -8.3, -3.4, 0.0], "RPBE": [0.92, 0.92, 10.7, 12.2, 13.1], "log10_prefactor": 20.4}], "H2*": [{"step": "H2* → H2(g)", "values": "as above"}, {"step": "H2* → 2 H*", "note": "Its top is the highest of several saddles.", "rev-vdW-DF2": [-0.25, 0.45, 5.3, 6.2, 6.7], "r²SCAN+rVV10": [-0.32, 0.46, 5.3, 6.2, 6.7], "optB88-vdW": [-0.21, 0.47, 5.2, 6.0, 6.6], "RPBE": [0.02, 0.55, 4.3, 5.3, 6.0], "bonds_at_the_saddle": "H–H 0.78 Å", "log10_prefactor": 10.2}], "CH3CH(CH3)O*": [{"step": "CH3CH(CH3)O* → CH3CHCH3* + O*", "rev-vdW-DF2": [-0.67, 0.72, 6.8, 8.0, 8.8], "r²SCAN+rVV10": [-0.62, 0.82, 5.7, 7.1, 8.0], "optB88-vdW": [-0.78, 0.66, 7.4, 8.5, 9.3], "RPBE": [-0.55, 0.93, 4.5, 6.1, 7.2], "bonds_at_the_saddle": "C–O 2.17 Å", "log10_prefactor": 14.3}, {"step": "CH3CH(CH3)O* → CH3C(CH3)O* + H*", "rev-vdW-DF2": [0.95, 1.61, -1.7, 0.9, 2.8], "r²SCAN+rVV10": [1.06, 1.72, -2.9, 0.0, 2.0], "optB88-vdW": [0.92, 1.67, -2.3, 0.5, 2.4], "RPBE": [1.36, 1.72, -2.9, 0.0, 2.0], "bonds_at_the_saddle": "C–H 1.85 Å", "log10_prefactor": 15.1}], "N(CH3)2*": [{"step": "N(CH3)2* → CH3NCH2* + H*", "values": "as above"}]}, "the_precursor_alone": {"about": "One dose and purge of the precursor on the clean face at 400 °C, in rev-vdW-DF2's simulation.", "gases_given_off_less_taken_up_per_nm2": {"CH3CHCH2(g)": 15, "H2(g)": 9.3, "Ti(CH3CH(CH3)O)4(g)": -4.2, "CH3CH2CH3(g)": 0.78, "CH3CCH(g)": 0.23}, "left_on_each_nm2": {"O*": 17, "C*": 1.4}, "one_of_its_routes": "1/2 Al3Ti(s) + Ti(CH3CH(CH3)O)4(g) → 3/2 TiAl(s) + 4 CH3CHCH2(g) + 2 H2(g) + 4 O*", "steps": [{"step": "Ti(CH3CH(CH3)O)4(g) → Ti(CH3CH(CH3)O)4*", "values": "as above"}, {"step": "Ti(CH3CH(CH3)O)4* → Ti(CH3CH(CH3)O)3* + CH3CH(CH3)O*", "values": "as above"}, {"step": "Ti(CH3CH(CH3)O)3* → Ti(CH3CH(CH3)O)2* + CH3CH(CH3)O*", "values": "as above"}, {"step": "Ti(CH3CH(CH3)O)2* → Ti(CH3CH(CH3)O)* + CH3CH(CH3)O*", "rev-vdW-DF2": [0.76, 1.13, 0.9, 3.0, 4.4], "r²SCAN+rVV10": [0.72, 1.2, 0.2, 2.4, 4.0], "optB88-vdW": [0.8, 1.14, 0.8, 2.9, 4.4], "RPBE": [0.4, 1.01, 2.2, 4.0, 5.4], "bonds_at_the_saddle": "Ti–O 3.01 Å", "log10_prefactor": 12.9}, {"step": "Ti(CH3CH(CH3)O)* → Ti* + CH3CH(CH3)O*", "values": "as above"}, {"step": "CH3CH(CH3)O* → CH3CHCH3* + O*", "times": "4", "values": "as above"}, {"step": "CH3CHCH3* → CH3CHCH2* + H*", "times": "4", "rev-vdW-DF2": [0.51, 1.26, 1.1, 3.2, 4.7], "r²SCAN+rVV10": [0.53, 1.31, 0.6, 2.8, 4.3], "optB88-vdW": [0.53, 1.33, 0.4, 2.6, 4.2], "RPBE": [0.85, 1.41, -0.5, 1.9, 3.5], "bonds_at_the_saddle": "C–H 1.58 Å", "log10_prefactor": 14.3}, {"step": "CH3CHCH2* → CH3CHCH2(g)", "times": "4", "rev-vdW-DF2": [0.41, 0.41, 13.0, 13.1, 13.1], "r²SCAN+rVV10": [0.43, 0.43, 13.0, 13.1, 13.1], "optB88-vdW": [0.45, 0.45, 13.0, 13.1, 13.1], "RPBE": [-0.38, 0.0, 13.0, 13.1, 13.1], "log10_prefactor": 16.7}, {"step": "2 H* → H2*", "times": "2", "values": "as above"}, {"step": "H2* → H2(g)", "times": "2", "values": "as above"}, {"step": "Ti* → Ti(s)", "values": "as above"}, {"step": "1/2 Al3Ti(s) → 1/2 TiAl(s) + Al*", "reaction_energy_eV": {"rev-vdW-DF2": 0.42, "r²SCAN+rVV10": 0.49, "optB88-vdW": 0.39, "RPBE": 0.41}}, {"step": "Ti(s) + Al* → TiAl(s)", "reaction_energy_eV": {"rev-vdW-DF2": -0.86, "r²SCAN+rVV10": -0.98, "optB88-vdW": -0.83, "RPBE": -0.83}}]}, "by_thermodynamics": {"about": "Each reactant's most favourable overall reaction by itself or with the film, whatever its rate, among the calculated solids and this network's gases, by rev-vdW-DF2's free energy at 300 °C.", "Ti(CH3CH(CH3)O)4": {"reaction": "11 Al3Ti(s) + Ti(CH3CH(CH3)O)4(g) → 4/3 Al2O3(s) + 12 TiC(s) + 91/3 Al(s) + 14 H2(g)", "electronic energy, and free energy at 200, 300 and 400 °C with each gas at 1 bar, in eV": {"rev-vdW-DF2": [-8.76, -19.24, -20.73, -22.24], "r²SCAN+rVV10": [-8.82, -19.31, -20.8, -22.31], "optB88-vdW": [-9.65, -20.14, -21.63, -23.14], "RPBE": [-2.37, -12.86, -14.35, -15.86]}, "agreement": "The functionals agree on the sign at 300 °C, where they differ by up to 7.28 eV, or 38% of its mean size."}, "Al(N(CH3)2)3": {"reaction": "12 Al3Ti(s) + [Al(N(CH3)2)3]2(g) → 6 AlN(s) + 12 TiC(s) + 32 Al(s) + 18 H2(g)", "electronic energy, and free energy at 200, 300 and 400 °C with each gas at 1 bar, in eV": {"rev-vdW-DF2": [-12.85, -26.69, -28.69, -30.73], "r²SCAN+rVV10": [-12.94, -26.78, -28.79, -30.83], "optB88-vdW": [-14.06, -27.9, -29.91, -31.94], "RPBE": [-6.8, -20.64, -22.64, -24.68]}, "agreement": "The functionals agree on the sign at 300 °C, where they differ by up to 7.27 eV, or 26% of its mean size."}, "H2": "none"}, "decomposition_in_the_gas": {"method": "Single points in Gaussian bases in our DFT code, on PBE0-D3(BJ) structures, for the single steps that a search with the learned potential OrbMol-v2 found likeliest. Saddles have transition-state theory's rates, and bonds that break without one a ceiling, from rejoining at every collision. The rates are for 10 Pa of the vapour in 100 Pa of N2, and are forward ones alone, so less is lost where the products rejoin. Surfaces, chains and routes of several steps aren't counted, and can be far faster. Against 5 measured rates of silanes' and aluminium alkyls' eliminations at high pressure, the rates were off by a mean factor of 18.1 in ωB97M-V, 19.8 in PBE0-D3(BJ) and 86.0 in r²SCAN-D4. As free-energy barriers, in ωB97M-V, 8 differences between them of over 0.2 eV (0.68 on average) were 29% off, and 100% had the right sign. So ωB97M-V missed our pass mark (tenfold, with differences under 50% off and 85% right in sign). No transition metal's rate was checked, nor the slowing at low pressure. These rates aren't in the simulation.", "Ti(CH3CH(CH3)O)4": {"fastest_at_400_°C": "Ti(CH3CH(CH3)O)4 → TiH(CH3CH(CH3)O)3 + CH3C(CH3)O", "log10 of the calculated channels' forward rate per second at 200, 300 and 400 °C": {"ωB97M-V": [-7.2, -3.5, -0.9], "PBE0-D3(BJ)": [-8.4, -4.5, -1.8], "r²SCAN-D4": [-7.6, -3.8, -1.2], "ωB97M(2)": [-7.8, -4.0, -1.3]}}, "Al(N(CH3)2)3": {"fastest_at_400_°C": "Al(N(CH3)2)3 → AlH(N(CH3)2)2 + CH3NCH2", "doubts": ["These are the rates of the route through single Al(N(CH3)2)3 alone, and neither the vapour's rate nor a ceiling on it: at 300 °C it's mostly oligomers, which may decompose far faster by themselves.", "Some of these results are doubtful; see the notes after them."], "log10 of the calculated channels' forward rate per second at 200, 300 and 400 °C": {"ωB97M-V": [-10.5, -5.0, -1.2], "PBE0-D3(BJ)": [-9.6, -4.3, -0.5], "r²SCAN-D4": [-8.3, -3.2, 0.4], "ωB97M(2)": [-10.5, -5.0, -1.2], "CCSD(T)": [-10.8, -5.3, -1.4]}, "notes_on_the_results": {"doubts": ["The splitting of Al2(N(CH3)2)6 isn't counted as decomposition. In ωB97M-V, under 0.1% of the formula units in 10 Pa are single Al(N(CH3)2)3 at 100 °C, and 16.8% at 400 °C. The total lacks their reactions with each other, and the oligomers' own channels."]}}, "H2": {"fastest_at_400_°C": "H2 → 2 H", "log10 of a ceiling on the calculated channels' forward rate per second at 200, 300 and 400 °C": {"ωB97M-V": [-39.8, -31.6, -25.8], "PBE0-D3(BJ)": [-38.0, -30.1, -24.5], "r²SCAN-D4": [-39.4, -31.3, -25.6], "ωB97M(2)": [-39.8, -31.6, -25.8], "CCSD(T)": [-40.2, -31.9, -26.1]}}}}, "simulated_growth": {"about": "Simulated every 25 °C. Growth is the metal's atoms a nm² in the last cycle, and counts from 0.15. It's unlimited, as in chemical vapour deposition, if it's over 30 or if a dose of the precursor by itself still deposits over a quarter as much after 200 to 1,900 s of it, on the shared steps, which lack any traps or routes that this cycle's add. That deposit may then still be changing, by tenfold or more. What one reactant deposits otherwise is named at about that share, and etching is a net loss of the metal. Such rates assume an endless supply of gas. Self-limited growth needn't be saturated, since the cycle may clear the residues that stop a reactant by itself. A window is where growth is self-limited, the metal's share of the deposit is within 9 at.% of the film's, the precursor doesn't go on depositing with its residues, and no foreign solid is named. One is named only if it's favoured at the end of every dose (in unlimited growth, of the precursor's), among the elements and the incomplete set of compounds, nearly all binary, that were calculated. The face also has to hold over one atom a nm² of each of its foreign elements, even if only in whole ligands, so a solid may be favoured within a window too. Of several, the one that gains most for each of its atoms is named, though another may be more stable. All four functionals put every checked deposition from a halide, a carbonyl or RuO4 too far uphill, by about half of its enthalpy's mean size, so a lack of growth, or etching, may be false even where they agree.", "doubt": "The precursor's carbon has no sink in the model's main runs, so any that stays shuts the face, and limits the growth by assumption. A lack of deposition by the precursor alone, or a window's upper end, is therefore no sign that it's stable. In the other limit, if its carbon can also become graphite with no barrier, which may be too easy, the precursor alone still stops up to 650 °C in rev-vdW-DF2. Other residues, or fragments that don't reach bare C, can still shut the face, so that is no sign of stability either. Near or below the simulated amounts of C*, N* and O*, DFT's layers rebuild the face or react, so their saturation is unsure, and a real face may go on reacting.", "rev-vdW-DF2": {"outcomes": {"50 to 150 °C": "no growth of Al3Ti, with solid TiC favoured", "175 °C": "no growth of Al3Ti, with solid TiN favoured", "200 to 250 °C": "no growth of Al3Ti, with solid TiC favoured", "275 to 400 °C": "no growth of Al3Ti, with solid AlN favoured", "425 to 625 °C": "no growth of Al3Ti, with solid AlN favoured; the co-reactant by itself, from the clean face, goes on depositing its own metal", "650 °C": "growth, off the film's composition, with solid AlN favoured; the co-reactant by itself, from the clean face, goes on depositing its own metal"}, "°C": [100, 150, 200, 250, 300, 350, 400], "Ti in a cycle": [0.01, 0, 0.015, 0, 0, 0, 0], "Al in a cycle": [0, 0.015, 0.041, 0, 0.011, 0.57, 0.48], "Ti from the precursor alone, with no sink for its carbon": [0, 0, 0, 0, 0, 0, 0], "Ti from the precursor alone, if its residues can form solids, and its carbon graphite, with no barrier": [0, 0.016, 0.011, 0.0085, 0.0091, 0.009, 0.008], "atoms from Al(N(CH3)2)3 alone, in one dose after a long exposure of the clean face": [0, 0.013, 0, 0, 0, 0.006, 0.11], "still_changing_in_the_last_cycle": "125 to 200, 300 to 400 and 500 to 525 °C", "C left in broken ligands by its first dose": [3.2, 1.6, 0.22, 0.18, 0.49, 0.95, 1.5], "at_400_°C_where_the_cycles_give_no_growth": {"left_on_each_nm2": {"O*": 19, "Al*": 9.4, "N*": 2.2, "Al(N(CH3)2)2*": 0.65}, "most_limiting_step": "The face is still slowly filling with C and O, of which the doses remove less than they bring."}}, "r²SCAN+rVV10": {"outcomes": {"50 to 175 °C": "no growth of Al3Ti, with solid TiC favoured", "200 to 225 °C": "no growth of Al3Ti, with solid TiN favoured", "250 to 450 °C": "no growth of Al3Ti, with solid AlN favoured", "475 to 650 °C": "no growth of Al3Ti, with solid AlN favoured; the co-reactant by itself, from the clean face, goes on depositing its own metal"}, "°C": [100, 150, 200, 250, 300, 350, 400], "Ti in a cycle": [0, 0, 0.0077, 0, 0, 0, 0], "Al in a cycle": [0, 0, 0, 0, 0, 0.05, 0.18], "Ti from the precursor alone, with no sink for its carbon": [0, 0.029, 0, 0, 0, 0, 0], "Ti from the precursor alone, if its residues can form solids, and its carbon graphite, with no barrier": [0, 0.014, 0, 0, 0.0054, 0.0053, 0.0054], "still_changing_in_the_last_cycle": "150, 200 to 250, 350 to 400 and 525 °C", "C left in broken ligands by its first dose": [3.4, 1.1, 0.31, 0.18, 0.27, 0.59, 1.1], "at_400_°C_where_the_cycles_give_no_growth": {"left_on_each_nm2": {"O*": 19, "Al*": 5.7, "N*": 3.2, "Al(N(CH3)2)2*": 1.3}, "most_limiting_step": "The face is still slowly filling with O, of which the doses remove less than they bring."}}, "optB88-vdW": {"outcomes": {"50 to 325 °C": "no growth of Al3Ti, with solid TiC favoured", "350 °C": "no growth of Al3Ti, with solid Al2O3 favoured", "375 to 425 °C": "no growth of Al3Ti, with solid AlN favoured", "450 to 475 °C": "no growth of Al3Ti, with solid Al2O3 favoured", "500 °C": "no growth of Al3Ti, with solid AlN favoured", "525 °C": "no growth of Al3Ti, with solid Al2O3 favoured", "550 °C": "no growth of Al3Ti, with solid Al2O3 favoured; the co-reactant by itself, from the clean face, goes on depositing its own metal", "575 to 650 °C": "no growth of Al3Ti, with solid AlN favoured; the co-reactant by itself, from the clean face, goes on depositing its own metal"}, "°C": [100, 150, 200, 250, 300, 350, 400], "Ti in a cycle": [0.018, 0.0066, 0.0081, 0, 0, 0, 0], "Al in a cycle": [0, 0.0057, 0.013, 0.019, 0.017, 0, 0.075], "Ti from the precursor alone, with no sink for its carbon": [0, 0, 0, 0, 0, 0, 0], "Ti from the precursor alone, if its residues can form solids, and its carbon graphite, with no barrier": [0, 0.019, 0.006, 0, 0, 0, 0], "still_changing_in_the_last_cycle": "300, 375 to 425 and 500 °C", "C left in broken ligands by its first dose": [4.6, 4.6, 0.1, 0.03, 0.1, 0.27, 0.55], "at_400_°C_where_the_cycles_give_no_growth": {"left_on_each_nm2": {"O*": 19, "Al*": 13, "Al(N(CH3)2)2*": 1.1, "N*": 0.63}, "most_limiting_step": "The face is still slowly filling with C and O, of which the doses remove less than they bring."}}, "RPBE": {"outcomes": {"50 to 175 °C": "no growth of Al3Ti, with solid TiC favoured", "200 to 350 °C": "no growth of Al3Ti", "375 °C": "no growth of Al3Ti; the co-reactant by itself, from the clean face, goes on depositing its own metal", "400 to 650 °C": "the cycles deposit an excess of the co-reactant's metal; the co-reactant by itself, from the clean face, goes on depositing its own metal"}, "°C": [100, 150, 200, 250, 300, 350, 400], "Ti in a cycle": [0, 0, 0, 0, 0, 0, 0], "Al in a cycle": [-0.024, -0.054, 0, 0, 0, 0, 2.0], "Ti from the precursor alone, with no sink for its carbon": [0, 0, 0, 0, 0, 0, 0], "Ti from the precursor alone, if its residues can form solids, and its carbon graphite, with no barrier": [0, 0, 0, 0, 0, 0, 0], "atoms from Al(N(CH3)2)3 alone, in one dose after a long exposure of the clean face": [0, 0, 0, 0, 0, 0, 2.0], "still_changing_in_the_last_cycle": "150 to 175 °C", "where_the_film_loses_almost_only_Al,_which_can't_last": "75 to 125 °C", "C left in broken ligands by its first dose": [0, 0, 0, 0, 0, 0, 0], "at_375_°C_where_the_cycles_give_no_growth": {"left_on_each_nm2": {"Al*": 9.3, "N*": 0.4}, "most_limiting_step": "Ti(CH3CH(CH3)O)4* → Ti(CH3CH(CH3)O)3* + CH3CH(CH3)O*, in the dose and purge of Ti(CH3CH(CH3)O)4. Its barrier on the bare face is 0.60 eV. Made ten times faster both ways, it raises the growth a few cycles later from 7.6e-08 to 7.6e-07, the most of 47 tried that pile up no residue. Over the last 20 of 200 more cycles the mean growth is 7.6e-07 with that haste, and 7.6e-08 without."}}, "rev-vdW-DF2, if every adsorbate crowds every other": {"50 to 100 °C": "no growth of Al3Ti, with solid TiC favoured", "125 °C": "no growth of Al3Ti, with solid TiO favoured", "150 to 200 °C": "no growth of Al3Ti, with solid TiN favoured", "225 to 425 °C": "no growth of Al3Ti, with solid Al2O3 favoured", "450 °C": "no growth of Al3Ti, with solid Al2O3 favoured; the co-reactant by itself, from the clean face, goes on depositing its own metal", "475 to 650 °C": "the cycles deposit an excess of the co-reactant's metal, with solid AlN favoured; the co-reactant by itself, from the clean face, goes on depositing its own metal"}}, "one_simulated_cycle": {"about": "Cycle 100 of rev-vdW-DF2's simulation at 400 °C, on each nm². Only the largest amounts are given.", "doses": [{"dose": "Ti(CH3CH(CH3)O)4", "gases_given_off_less_taken_up": {"CH3NCH2(g)": 0.14, "H2(g)": 0.071}, "left_after_its_purge": {"O*": 19, "Al*": 9.4, "N*": 2.2, "Al(N(CH3)2)2*": 0.57}, "change_in_solids": {"Al(s)": 0.076}}, {"dose": "Al(N(CH3)2)3", "gases_given_off_less_taken_up": {"AlH(N(CH3)2)2(g)": 7.2, "CH3NCH2(g)": 7.2, "Al(N(CH3)2)3(g)": -5.4, "[Al(N(CH3)2)3]2(g)": -1.2, "H2(g)": 0.008}, "left_after_its_purge": {"O*": 19, "Al*": 9.4, "N*": 2.2, "Al(N(CH3)2)2*": 1.4}, "change_in_solids": {"Al(s)": -0.3}}, {"dose": "H2", "gases_given_off_less_taken_up": {"HN(CH3)2(g)": 0.85, "CH3NCH2(g)": 0.51, "H2(g)": -0.21, "AlH(N(CH3)2)2(g)": 0.051, "Al(N(CH3)2)3(g)": 0.043, "C2H2(g)": 0.0073}, "left_after_its_purge": {"O*": 19, "Al*": 9.4, "N*": 2.2, "Al(N(CH3)2)2*": 0.65}, "change_in_solids": {"Al(s)": 0.7}}], "atoms_still_piling_up_in_each_cycle": {"H": 0.017, "N": 0.01, "C": 0.0055}}, "simulated_window_up_to_400_°C": {"rev-vdW-DF2": "none", "r²SCAN+rVV10": "none", "optB88-vdW": "none", "RPBE": "none", "agreement": "No functional has one.", "rev-vdW-DF2, if every adsorbate crowds every other": "none"}}